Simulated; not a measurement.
{"formula": "Cr3B7O13I", "space_group": "F-43c", "property": "phonon spectrum", "method": {"name": "harmonic phonons by finite displacements in r²SCAN+U", "program": "The DFT code for the forces and phonopy 4.13 for the interpolation, with our own scripts for the force constants and sums", "known_error": "In our tests of r²SCAN on magnetic insulators, mostly with a U, the highest optical frequency at Γ, without any longitudinal shift, was typically 1% from the measured one and at worst 35% (17 crystals), and the entropy, which lacks the spins' part, up to 22% too low (4)."}, "notes": ["The force constants are from frozen waves at 4 distinct wavevectors, on a superlattice that is at least 17 Å across.", "Its magnetic state has less symmetry than its space group, as has any distortion that comes with it, which can split modes, and where it makes two kinds of one named point, the softer is listed.", "The LO–TO splitting is from Born charges and ε∞ found by perturbation theory with PBEsol+U, on the crystal as relaxed in PBEsol+U, with a U of 2.8 eV on Cr, so the longitudinal modes and the highest frequency are less sure than the rest.", "The sums over the modes are given whether or not the crystal survives to each temperature, and leave out anharmonicity, thermal expansion and the spins' part.", "An instability between the calculated wavevectors could be missed, as could a weak one to a uniform strain.", "The Debye temperature is that of a Debye spectrum with the same mean frequency, and can lie far from the usual one, which rests on the sound waves.", "The dispersion's lines are in the reciprocal axes of the conventional cell, and run from Γ up to the wave that doubles the primitive cell. A point with * is interpolated, which is least sure for the lowest branches, and can make a real mode imaginary. At ζ = 0 the longitudinal modes have their shift for that direction. The moments make some equivalent directions unlike. Each line is only one of those, and its indices don't say which. Only the lowest and the highest modes are listed, and … stands for the rest.", "The values leave out spin–orbit coupling.", "The remaining notes are on the crystal's structure and ground state.", "In our tests on oxides, the gap in r²SCAN with a U missed measured ones by 0.5 eV on average, and was about as often too wide as too narrow.", "r²SCAN+U can choose the wrong magnetic order, or give one to a crystal that really has none."], "caution": "The crystal's structure or ground state is in some doubt; see the notes after the results.", "structure": {"cell": {"a": 12.191}, "sites": [["Cr", "24c", 0, 0.25, 0.25], ["B", "24d", 0.25, 0, 0], ["B", "32e", 0.0798, 0.0798, 0.0798], ["O", "8a", 0, 0, 0], ["O", "96h", 0.0193, 0.0958, 0.6795], ["I", "8b", 0.25, 0.25, 0.25]], "relaxed_in": "r²SCAN+U (U = 1 eV on Cr)", "starting_structure": "a measured one from the Crystallography Open Database"}, "values": {"has_imaginary_modes": false, "highest_frequency_cm-1": 1262, "optical_frequencies_at_gamma_cm-1": [98, 98, 99, 103, 104, 104, 130, 130, 130, 130, 134, 183, 198, 198, 198, 198, 198, 198, 217, 217, 217, 242, 242, 242, 246, 246, 264, 264, 264, 278, 278, 278, 310, 310, 310, 344, 344, 344, 348, 348, 348, 372, 374, 374, 374, 384, 400, 400, 400, 421, 421, 443, 443, 443, 463, 463, 469, 469, 469, 495, 495, 495, 504, 504, 504, 557, 557, 557, 573, 573, 573, 604, 604, 604, 620, 620, 620, 622, 622, 626, 635, 674, 674, 674, 678, 678, 678, 714, 759, 759, 804, 804, 804, 810, 810, 810, 864, 864, 870, 870, 870, 891, 933, 944, 944, 944, 947, 947, 947, 950, 950, 950, 953, 953, 953, 963, 963, 1039, 1039, 1039, 1046, 1046, 1046, 1050, 1073, 1073, 1073, 1125, 1125, 1125, 1137, 1137, 1161, 1161, 1161, 1170, 1210, 1210, 1224, 1224, 1224], "frequencies_at_zone_boundary_cm-1": {"X": [83, 83, 86, 99, 100, 102, 119, 120, 123, 136, 136, 137, 146, 159, 160, 160, 169, 169, 203, 221, 228, 228, 235, 253, 254, 257, 257, 263, 264, 267, 267, 280, 288, 292, 292, 300, 303, 310, 311, 327, 330, 330, 332, 340, 340, 356, 371, 371, 371, 397, 397, 401, 408, 430, 437, 447, 447, 458, 458, 461, 479, 488, 488, 503, 513, 515, 515, 522, 548, 548, 549, 552, 558, 560, 560, 572, 613, 613, 621, 625, 636, 636, 637, 640, 648, 657, 657, 721, 721, 738, 758, 767, 775, 777, 786, 786, 820, 820, 845, 852, 852, 853, 855, 868, 880, 923, 931, 931, 948, 948, 948, 950, 952, 952, 953, 956, 956, 957, 957, 986, 1025, 1029, 1029, 1061, 1061, 1085, 1098, 1098, 1100, 1104, 1113, 1113, 1132, 1142, 1143, 1167, 1167, 1167, 1177, 1195, 1211, 1212, 1212, 1262], "L": [86, 86, 87, 87, 95, 95, 127, 127, 129, 129, 151, 151, 151, 151, 157, 157, 205, 205, 205, 205, 206, 206, 220, 220, 247, 247, 252, 252, 252, 252, 284, 284, 290, 290, 290, 290, 318, 318, 318, 318, 340, 340, 349, 349, 351, 351, 351, 351, 404, 404, 404, 404, 411, 411, 448, 448, 462, 462, 462, 462, 484, 484, 484, 484, 512, 512, 525, 525, 525, 525, 572, 572, 573, 573, 573, 573, 612, 612, 617, 617, 617, 617, 640, 640, 659, 659, 701, 701, 701, 701, 772, 772, 780, 780, 780, 780, 831, 831, 831, 831, 839, 839, 902, 902, 902, 902, 903, 903, 949, 949, 949, 949, 949, 949, 958, 958, 958, 958, 987, 987, 1034, 1034, 1043, 1043, 1043, 1043, 1106, 1106, 1108, 1108, 1108, 1108, 1137, 1137, 1155, 1155, 1155, 1155, 1210, 1210, 1210, 1210, 1222, 1222]}, "dispersion_cm-1": {"(ζ, 0, 0)": {"ζ = 0": [0, 0, 0, 98, 98, 99, 103, 103, 103, 130, 130, 131, 132, 137, 183, 198, 198, 198, 198, 198, 200, 217, 217, 217, "…", 1170, 1210, 1210, 1218, 1224, 1224, 1224], "ζ = 1/2*": [61, 61, 87, 92, 98, 99, 106, 106, 126, 130, 132, 132, 140, 160, 173, 177, "…", 1203, 1218, 1218, 1220, 1247], "ζ = 1": [83, 83, 86, 99, 100, 102, 119, 120, 123, 136, 136, 137, 146, 159, 160, "…", 1177, 1195, 1211, 1212, 1212, 1262]}, "(ζ, ζ, 0)": {"ζ = 0": [0, 0, 0, 98, 98, 99, 103, 104, 104, 130, 130, 131, 134, 135, 183, 198, 198, 198, 198, 199, 200, "…", 1170, 1210, 1210, 1218, 1224, 1224, 1224], "ζ = 1/2*": [78, 82, 91, 92, 93, 99, 120, 128, 129, 129, 133, 143, 146, 162, 166, "…", 1188, 1206, 1209, 1211, 1231, 1231], "ζ = 1": [83, 83, 86, 99, 100, 102, 119, 120, 123, 136, 136, 137, 146, 159, 160, "…", 1177, 1195, 1211, 1212, 1212, 1262]}, "(ζ, ζ, ζ)": {"ζ = 0": [0, 0, 0, 98, 98, 99, 103, 104, 104, 130, 130, 131, 133, 136, 183, 198, 198, 198, 198, 199, 200, "…", 1170, 1210, 1210, 1218, 1224, 1224, 1224], "ζ = 1/4*": [58, 58, 80, 96, 96, 98, 112, 112, 128, 128, 129, 132, 134, 143, 175, "…", 1209, 1209, 1219, 1219, 1220, 1223], "ζ = 1/2": [86, 86, 87, 87, 95, 95, 127, 127, 129, 129, 151, 151, 151, 151, 157, 157, 205, 205, 205, 205, 206, 206, 220, 220, 247, 247, 252, 252, 252, 252, "…", 1137, 1137, 1155, 1155, 1155, 1155, 1210, 1210, 1210, 1210, 1222, 1222]}}, "density_of_states": {"bin_width_cm-1": 100, "percent_of_modes": [4, 9, 11, 10, 10, 9, 8, 6, 6, 10, 6, 8, 3]}, "mean_frequency_cm-1": 606, "mean_frequency_by_element_cm-1": {"Cr": 224, "B": 840, "O": 608, "I": 98}, "debye_temperature_of_the_mean_frequency_K": 1163, "widest_gap_cm-1": 6, "branch_groups": [{"branches": 96, "range_cm-1": [0, 804], "kinetic_energy_percent": {"O": 59, "Cr": 19, "B": 16}}, {"branches": 48, "range_cm-1": [810, 1262], "kinetic_energy_percent": {"B": 55, "O": 45}}], "zero_point_energy_meV_per_atom": 112.8, "vibrational_free_energy_meV_per_atom": {"50 K": 113, "100 K": 112, "200 K": 107, "298 K": 98, "600 K": 42, "1000 K": -80}, "vibrational_entropy_J_per_K_mol_atoms": {"50 K": 0.5, "100 K": 2.3, "200 K": 6.9, "298 K": 11.5, "600 K": 23.5, "1000 K": 34.7}, "isochoric_heat_capacity_J_per_K_mol_atoms": {"50 K": 1.3, "100 K": 4.2, "200 K": 9.5, "298 K": 13.6, "600 K": 20.3, "1000 K": 23.0}, "isochoric_specific_heat_at_298_K_J_per_g_K": 0.577, "mean_on_site_force_constant_N_per_m": {"Cr": 192, "B": 515, "O": 420, "I": 77}, "rms_displacement_along_one_axis_at_298_K_Å": {"Cr": 0.071, "B": 0.063, "O": 0.062, "I": 0.081}, "rms_displacement_along_one_axis_at_0_K_Å": {"Cr": 0.042, "B": 0.05, "O": 0.048, "I": 0.038}}, "ground_state": {"method": "r²SCAN+U", "program": "dft", "energy_above_hull_meV_per_atom": 0, "magnetic_order": "antiferromagnetic"}, "notes_on_the_results": {"notes": ["The optical frequencies at Γ are without the shift of the longitudinal modes, which takes none above the highest.", "The zone's boundary is listed only where a wave doubles the cell. The softest mode there has 78% of its kinetic energy on I and 21% on Cr, and moves the atoms mostly across the wavevector. I moves furthest.", "The forces are those of its calculated antiferromagnetic order at 0 K.", "The remaining notes are on the crystal's structure and ground state.", "The lowest calculated mixture of competing phases rests on the fitted energy of Cr, with which that metal's compounds are usually off by 0.1 eV for each of its atoms, and seldom by over 0.3. Alloys and other metal-rich compounds of Cr are left out in r²SCAN+U, and one of them might lower the mixture."]}, "run_times": {"this_property": ["r²SCAN+U single point, 219 runs (spin-polarised): from 52 s (48 atoms, 4×4×4 k-mesh) to 6.2 min (96 atoms, 32 k-points) on 16 vCPUs, summing to 7.6 h.", "PBEsol+U single point, 3 runs (48 atoms, spin-polarised): from 12 s (3×3×3 k-mesh) to 39 s (108 k-points) on 16 vCPUs (AMD EPYC), summing to 64 s.", "PBEsol+U search for the lowest filling of the orbitals (48 atoms, 2×2×2 k-mesh, spin-polarised, light settings): 22 s on 4 vCPUs (AMD EPYC).", "PBEsol+U relaxation (48 atoms, 3×3×3 k-mesh, spin-polarised, 6 steps): 27 s on 16 vCPUs (AMD EPYC).", "PBEsol+U single point with band energies, 3 runs (48 atoms, 108 k-points, spin-polarised): from 52 s (bands at 15 k-points) to 60 s (bands at 44 k-points) on 16 vCPUs (AMD EPYC), summing to 2.9 min.", "PBEsol+U DFPT permittivity and Born charges with their ground state (48 atoms, 50 k-points, further k-points of its own for the field's response, spin-polarised): 4.2 min on 16 vCPUs (AMD EPYC).", "phonopy, phonon spectrum and thermal properties from given force constants (48 atoms): 19 s on 4 vCPUs (AMD EPYC).", "phonopy, phonon density of states from given force constants (48 atoms): 9 s on 4 vCPUs (AMD EPYC).", "phonopy, phonon dispersion from given force constants (48 atoms): 3 s on 4 vCPUs (AMD EPYC).", "Together these used 124 vCPU-hours."]}}